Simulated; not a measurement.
{"material": "amorphous SiO₂/largely crystalline HfO₂ with an oxide layer of 50% Al and 50% Mg, at 3.6×10¹⁴ cations/cm²", "family": "thinner and thicker dipole layers between amorphous silica and largely crystalline hafnia", "design": {"dopant": "Mg", "codopant": "Al", "share": 50, "cations": 4}, "added_cations_1e14_per_cm2": {"Al": 1.81, "Mg": 1.81}, "method": "Learned potentials made this structure. NEP89 quenched the two films, and PET-MAD relaxed them, and then, with every mass set to 25 u, melted the middle of the stack at 5000 K, held it at 3200 K for 4.5 ps, cooled it to 1400 K in 9 ps and then to 100 K, and relaxed it. r²SCAN at 500 eV (PAW, Γ point, dipole correction) then relaxed it for up to 12 steps, towards 0.12 eV/Å. Atoms tagged 0 stayed where the potentials put them, and those tagged 2 moved as one body. The undoped stacks' and crystalline oxides' values were calculated beforehand in the DFT code, with the same PAW files. A threshold shift is the vacuum step of a blank, which is the same stack with a layer of HfO₂, less this stack's. The blank's layer has as many cations as this one. What HSE06 adds to the blank is taken from a blank with eight. No cell was tested for whether bonds still join the silica to the hafnia.", "check_against_measurements": "At this dose the method failed its check. With La, Al and Y, mean shifts from the blank were 0.165 V off, where predicting no shift gives 0.166, though the three came out in the measured order. From the stack with no layer, which wasn't the check's zero, they were 0.05 V off. The measured values were interpolated or scaled from other doses, and the other elements and quantities are unchecked at this one. Measured with Al alone, in other stacks: +40 mV for each 10¹⁴/cm² (Suarez-Segovia et al., IEEE Electron Device Letters), and +0.12 V for 0.56 nm of its oxide (Zheng et al., IEEE Transactions on Electron Devices, 2022). Measured with Mg alone, in other stacks: −0.2 V (Ritzenthaler et al., ICICDT 2015) and −0.5 V (Sato et al., VLSI Symposium 2008), both at unknown doses.", "limits": "There is no silicon channel, gate metal or fixed charge, and the layer was put at the interface by hand. The potentials have no explicit long-range electrostatics. PET-MAD's energies favour large dipoles more than r²SCAN's do, so it probably exaggerates differences between layers. The slab's free faces can set its gap. The melt's height is fixed by an assumed volume for each oxide, which the added thickness mostly repeats.", "note": "This is one small glass. Its step scatters from glass to glass by 0.6 to 1.2 V, depending on the layer, so only the mean of many is a prediction. A state's shares are as the DFT code divides it among the atoms, and another division would give other shares.", "zero_of_the_shifts": "The blank only adds HfO₂ to HfO₂, which should shift nothing, yet its vacuum step lies 0.21 ± 0.05 V from that of the stack with no layer, for an unknown cause. So the zero of these shifts is unsure by about that much, and those from the blank were mostly more negative than the measured ones. This layer's mean shift is negative from the blank and positive from the stack with no layer, so the calculation doesn't show which way it moves a threshold.", "threshold_shift_of_all_cells_V": {"mean": -0.054, "standard_error": 0.075, "cells": 126, "mean_from_the_stack_with_no_layer": 0.156}, "r2SCAN": {"vacuum_step_hafnia_less_silica_eV": -0.888, "slab_gap_eV": 4.213, "highest_filled_state_shares": {"O": 0.96, "Si": 0.0, "Hf": 0.04, "Al": 0.0, "Mg": 0.0}, "lowest_empty_state_shares": {"O": 0.41, "Si": 0.0, "Hf": 0.59, "Al": 0.0, "Mg": 0.0}, "threshold_shift_V": -0.509, "largest_force_left_eV_per_angstrom": 0.058, "dopants": {"Al": {"effective_coordination_number": 4.21, "oxygen_bond_angstrom": 1.802, "share_of_its_oxygens_on_Si": 0.89, "share_of_its_oxygens_on_Hf": 0.33}, "Mg": {"effective_coordination_number": 4.25, "oxygen_bond_angstrom": 2.041, "share_of_its_oxygens_on_Si": 0.71, "share_of_its_oxygens_on_Hf": 0.57}}, "Si_O_Si_bridges": 38, "oxygens_on_one_Si": 19, "O_O_bonds": 0}, "structure_from_the_learned_potentials": {"cell_angstrom": [10.5, 10.5, 27.0], "elements": "O Si Si Si O O O Si O O O Si Si O Si O Si Si Si O Si O O Si O O O Si Si O O O O O Si O O Si O O Si O O O O Si O O Si O O O O Si O Si O O O Si Si O O Si O O O O O O O O O O O O O O O Hf O O O Hf O O O Hf O O Hf O Hf O O O O Hf O O O Hf O O Hf O O Hf Hf Hf O O O Hf O Hf O O O O O Hf Hf Hf Hf O O O Hf Hf O O Hf O O O Hf Hf Hf O Hf O O O O O O Al Mg O Al O Mg", "tags": "001111000001101110010001101001100011101001111100110101001111100011011110122121111112121212212111211222211221211221212212121221111222122211212221111111111", "positions_angstrom": [[3.377, 3.662, 5.681], [4.443, 4.417, 6.665], [7.305, 6.748, 8.732], [2.475, 10.161, 12.445], [7.109, 5.905, 10.081], [1.037, 6.904, 11.932], [4.053, 10.207, 8.13], [3.452, 9.07, 7.127], [10.32, 10.194, 5.495], [0.429, 7.787, 6.778], [9.6, 4.135, 6.993], [3.973, 6.647, 14.486], [5.183, 10.482, 9.201], [0.727, 4.237, 5.037], [4.964, 4.65, 12.343], [2.19, 1.2, 12.034], [0.786, 8.212, 11.061], [1.226, 7.245, 8.126], [0.24, 4.218, 8.111], [4.684, 3.423, 13.286], [5.361, 7.169, 6.609], [0.87, 9.965, 7.95], [9.397, 2.346, 5.004], [7.894, 9.506, 9.692], [0.765, 1.317, 9.772], [4.699, 8.564, 6.223], [9.063, 2.079, 11.35], [9.644, 3.925, 5.406], [10.428, 0.563, 8.625], [2.092, 9.204, 11.191], [9.093, 10.475, 9.291], [4.219, 6.012, 6.542], [7.773, 5.666, 7.637], [6.551, 6.678, 5.617], [1.709, 2.099, 10.827], [4.938, 4.305, 10.764], [9.974, 3.75, 9.427], [0.819, 9.331, 6.45], [9.2, 2.579, 13.939], [2.749, 7.837, 7.965], [1.814, 3.294, 5.884], [8.225, 8.021, 9.102], [1.452, 9.874, 13.682], [4.007, 10.012, 12.915], [6.471, 5.307, 12.546], [0.317, 5.733, 14.965], [6.019, 4.172, 6.272], [0.948, 5.666, 8.223], [8.478, 1.671, 12.823], [6.629, 10.046, 8.74], [9.992, 1.498, 7.371], [9.966, 8.953, 11.56], [1.41, 1.772, 5.474], [3.626, 4.108, 9.791], [2.364, 9.515, 5.999], [7.235, 5.285, 6.127], [4.946, 0.647, 10.551], [2.958, 2.652, 9.995], [0.636, 7.831, 9.492], [9.799, 3.474, 11.004], [7.728, 5.75, 11.536], [4.112, 3.984, 8.19], [5.928, 7.349, 8.137], [10.37, 1.303, 5.79], [8.126, 7.074, 12.322], [8.542, 3.758, 17.642], [1.483, 3.366, 7.482], [7.335, 9.52, 11.228], [6.861, 1.905, 12.754], [0.849, 3.359, 11.534], [2.622, 5.156, 10.521], [8.346, 4.826, 5.011], [8.039, 8.431, 14.281], [3.491, 5.28, 20.179], [10.489, 0.029, 20.176], [9.258, 5.496, 14.509], [6.989, 7.808, 19.988], [5.441, 7.301, 14.322], [5.409, 3.889, 17.762], [1.451, 9.166, 15.466], [3.802, 5.825, 12.927], [5.254, 1.212, 18.299], [0.184, 4.843, 16.39], [10.49, 3.806, 21.564], [9.933, 10.165, 15.812], [8.738, 2.513, 21.936], [6.032, 0.176, 14.501], [1.74, 1.143, 20.458], [1.755, 6.105, 18.327], [5.239, 7.765, 21.944], [3.491, 3.805, 21.561], [8.632, 0.114, 13.278], [5.242, 1.142, 20.458], [4.364, 2.175, 15.752], [0.801, 9.043, 17.602], [8.627, 1.05, 18.387], [3.488, 2.554, 19.975], [6.932, 2.59, 17.893], [3.86, 5.616, 15.724], [1.744, 4.953, 21.995], [3.49, 0.027, 20.172], [8.74, 6.398, 20.475], [1.739, 2.512, 21.929], [6.984, 4.164, 14.921], [0.204, 7.186, 17.781], [8.74, 10.209, 21.992], [10.491, 5.282, 20.183], [7.322, 6.467, 14.365], [10.489, 9.062, 21.571], [7.846, 10.178, 15.319], [3.037, 7.944, 14.798], [5.24, 2.511, 21.93], [10.482, 2.558, 19.977], [8.828, 3.639, 15.584], [5.24, 4.952, 21.994], [10.319, 0.423, 17.619], [10.481, 7.809, 19.989], [8.737, 7.766, 21.95], [10.405, 2.239, 16.596], [6.989, 2.556, 19.976], [8.824, 6.798, 18.353], [8.739, 1.146, 20.461], [6.958, 7.518, 17.825], [5.242, 6.394, 20.472], [6.991, 3.805, 21.563], [7.453, 1.84, 16.0], [2.96, 10.335, 16.212], [7.138, 9.239, 16.921], [5.9, 2.439, 14.556], [3.49, 9.061, 21.567], [6.992, 5.281, 20.18], [1.741, 10.208, 21.989], [0.586, 3.46, 17.92], [5.239, 10.208, 21.99], [1.737, 7.766, 21.942], [8.742, 4.954, 21.996], [3.912, 5.124, 17.622], [3.524, 1.544, 17.356], [6.99, 9.06, 21.57], [1.544, 1.329, 18.315], [1.74, 6.395, 20.472], [6.991, 0.028, 20.176], [3.488, 7.806, 19.987], [5.182, 6.605, 18.317], [2.548, 3.529, 17.538], [8.936, 4.691, 11.605], [7.257, 6.442, 16.277], [2.015, 5.547, 12.194], [5.78, 0.22, 12.275], [1.401, 5.272, 13.9], [8.536, 8.899, 12.526], [0.488, 7.241, 15.671], [4.39, 9.597, 14.781]]}, "structure_after_r2SCAN": {"cell_angstrom": [10.5, 10.5, 27.0], "elements": "O Si Si Si O O O Si O O O Si Si O Si O Si Si Si O Si O O Si O O O Si Si O O O O O Si O O Si O O Si O O O O Si O O Si O O O O Si O Si O O O Si Si O O Si O O O O O O O O O O O O O O O Hf O O O Hf O O O Hf O O Hf O Hf O O O O Hf O O O Hf O O Hf O O Hf Hf Hf O O O Hf O Hf O O O O O Hf Hf Hf Hf O O O Hf Hf O O Hf O O O Hf Hf Hf O Hf O O O O O O Al Mg O Al O Mg", "tags": "001111000001101110010001101001100011101001111100110101001111100011011110122121111112121212212111211222211221211221212212121221111222122211212221111111111", "positions_angstrom": [[3.377, 3.662, 5.681], [4.443, 4.417, 6.665], [7.298, 6.728, 8.732], [2.64, 10.05, 12.428], [7.107, 5.847, 10.059], [1.245, 6.834, 11.951], [4.053, 10.207, 8.13], [3.452, 9.07, 7.127], [10.32, 10.194, 5.495], [0.429, 7.787, 6.778], [9.6, 4.135, 6.993], [4.223, 6.403, 14.456], [5.192, 10.441, 9.205], [0.727, 4.237, 5.037], [5.128, 4.435, 12.33], [2.311, 1.085, 12.02], [0.939, 8.134, 11.077], [1.226, 7.245, 8.126], [0.24, 4.218, 8.111], [4.89, 3.212, 13.287], [5.361, 7.169, 6.609], [0.87, 9.965, 7.95], [9.397, 2.346, 5.004], [7.925, 9.452, 9.678], [0.817, 1.247, 9.77], [4.699, 8.564, 6.223], [9.187, 1.926, 11.307], [9.644, 3.925, 5.406], [10.428, 0.563, 8.625], [2.254, 9.118, 11.152], [9.1, 10.448, 9.279], [4.219, 6.012, 6.542], [7.773, 5.666, 7.637], [6.551, 6.678, 5.617], [1.801, 1.982, 10.82], [5.034, 4.107, 10.752], [10.023, 3.658, 9.407], [0.819, 9.331, 6.45], [9.456, 2.36, 13.869], [2.749, 7.837, 7.965], [1.814, 3.294, 5.884], [8.256, 7.974, 9.082], [1.649, 9.696, 13.666], [4.17, 9.882, 12.9], [6.63, 5.099, 12.512], [0.565, 5.457, 14.91], [6.019, 4.172, 6.272], [0.948, 5.666, 8.223], [8.674, 1.464, 12.788], [6.635, 9.985, 8.758], [9.992, 1.498, 7.371], [10.121, 8.855, 11.582], [1.41, 1.772, 5.474], [3.702, 3.997, 9.792], [2.364, 9.515, 5.999], [7.235, 5.285, 6.127], [4.995, 0.551, 10.586], [3.034, 2.538, 9.962], [0.678, 7.79, 9.516], [9.896, 3.337, 10.98], [7.814, 5.613, 11.466], [4.112, 3.984, 8.19], [5.928, 7.349, 8.137], [10.37, 1.303, 5.79], [8.261, 6.926, 12.229], [8.845, 3.421, 17.597], [1.483, 3.366, 7.482], [7.436, 9.401, 11.231], [7.057, 1.704, 12.728], [0.943, 3.24, 11.503], [2.729, 5.059, 10.514], [8.346, 4.826, 5.011], [8.286, 8.187, 14.242], [3.851, 4.881, 20.095], [10.849, -0.37, 20.092], [9.517, 5.234, 14.441], [7.349, 7.408, 19.905], [5.703, 7.023, 14.324], [5.672, 3.512, 17.676], [1.71, 8.881, 15.404], [4.01, 5.627, 12.898], [5.604, 0.842, 18.217], [0.471, 4.522, 16.303], [10.85, 3.407, 21.481], [10.178, 9.836, 15.773], [9.098, 2.113, 21.852], [6.276, -0.086, 14.451], [2.1, 0.743, 20.374], [2.108, 5.758, 18.239], [5.599, 7.365, 21.86], [3.851, 3.405, 21.477], [8.817, -0.082, 13.261], [5.602, 0.742, 20.375], [4.599, 1.84, 15.689], [1.113, 8.715, 17.534], [8.951, 0.669, 18.303], [3.848, 2.154, 19.891], [7.225, 2.249, 17.838], [4.097, 5.366, 15.686], [2.104, 4.553, 21.911], [3.85, -0.373, 20.089], [9.1, 5.999, 20.392], [2.099, 2.113, 21.845], [7.246, 3.897, 14.87], [0.542, 6.859, 17.732], [9.1, 9.81, 21.908], [10.851, 4.883, 20.099], [7.588, 6.221, 14.314], [10.849, 8.662, 21.487], [8.084, 9.912, 15.305], [3.283, 7.698, 14.709], [5.6, 2.112, 21.847], [10.842, 2.158, 19.894], [9.087, 3.37, 15.537], [5.6, 4.552, 21.91], [10.648, 0.097, 17.544], [10.841, 7.41, 19.906], [9.097, 7.366, 21.867], [10.714, 1.912, 16.538], [7.349, 2.156, 19.892], [9.165, 6.463, 18.271], [9.099, 0.746, 20.377], [7.285, 7.181, 17.761], [5.602, 5.994, 20.388], [7.351, 3.405, 21.48], [7.731, 1.565, 15.927], [3.212, 10.04, 16.173], [7.387, 8.91, 16.869], [6.132, 2.209, 14.525], [3.85, 8.661, 21.484], [7.352, 4.881, 20.097], [2.101, 9.808, 21.906], [0.89, 3.13, 17.847], [5.599, 9.808, 21.906], [2.097, 7.366, 21.859], [9.102, 4.554, 21.912], [4.198, 4.807, 17.568], [3.84, 1.241, 17.333], [7.35, 8.66, 21.486], [1.888, 0.975, 18.247], [2.1, 5.996, 20.389], [7.351, -0.372, 20.092], [3.848, 7.406, 19.903], [5.539, 6.218, 18.245], [2.845, 3.204, 17.488], [9.008, 4.55, 11.541], [7.601, 6.122, 16.213], [2.196, 5.45, 12.173], [5.943, 0.042, 12.252], [1.637, 5.038, 13.823], [8.679, 8.724, 12.499], [0.76, 6.945, 15.616], [4.608, 9.408, 14.746]]}, "run_times": ["melt and quench of 2 cells with the learned potential PET-MAD, 64 runs (153 atoms): 1,910 to 5,342 s each on 4 vCPUs (AMD EPYC, Intel Xeon).", "r²SCAN relaxation, 128 runs (153 atoms): 105 to 599 s each on 16 vCPUs (AMD EPYC, Intel Xeon).", "HSE06 single point, 3 runs (153 atoms): 315 to 392 s each on 16 vCPUs (AMD EPYC)."]}